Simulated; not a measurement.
{"formula": "NiSnSe", "space_group": "Pca2_1", "property": "Bader charges", "method": {"name": "r²SCAN, with Bader's analysis of the density", "program": "our DFT code", "known_error": "In our tests on over 100 crystals, our DFT code's and VASP's mean charges of an element differed by 0.01 e in the median, and by about 0.3 e at most, in perchlorates, where our DFT code's match a calculation with all the electrons."}, "notes": ["A Bader charge is not an oxidation state: in a salt it's usually smaller, and in an alloy it also counts how the atoms share the space.", "Our own script averages the atoms' charges, and gives any maximum of the density on a bond between two like atoms of a non-metal or metalloid to those atoms.", "Electrons between the atoms, as in an electride, count as an atom's unless the density has a maximum there.", "The values leave out spin–orbit coupling."], "caution": "The crystal's structure or ground state is in some doubt; see the notes after the results.", "structure": {"cell": {"a": 6.073, "b": 6.055, "c": 6.054}, "sites": [["Ni", "4a", 0.011, 0.2317, 0], ["Sn", "4a", 0.1284, 0.6255, 0.1242], ["Se", "4a", 0.1285, 0.1235, 0.3671]], "relaxed_in": "r²SCAN", "starting_structure": "a calculated one from the Alexandria database"}, "values": {"mean_charges_e": {"Ni": -0.04, "Sn": 0.63, "Se": -0.59}, "mean_basin_volumes_Å3": {"Ni": 13.3, "Sn": 20.5, "Se": 21.8}}, "ground_state": {"method": "r²SCAN", "program": "our DFT code", "energy_above_hull_meV_per_atom": 15, "magnetic_order": "none"}, "notes_on_the_results": {"notes": ["The remaining notes are on the crystal's structure and ground state.", "The crystal lies 15 meV per atom above another structure of this formula, one built by analogy in space group Pbca."]}, "run_times": {"this_property": ["Our DFT code, r²SCAN single point with Bader charges (12 atoms, 392 k-points): 3.0 min on 4 vCPUs (Intel Xeon)."]}}